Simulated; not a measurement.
{"formula": "CaLaZn4", "space_group": "F-43m", "property": "relaxed structure and formation energy", "method": {"name": "r²SCAN", "program": "dft", "known_error": "On alloys and other crystals with few anions or none in our tests, it missed measured formation enthalpies by 0.05 eV per atom and volumes by 1.5% on average. Its competing phases and elements may have used any of our builds. Put on one zero, their energies agreed within 0.13 meV per atom in nine of ten, but about one magnetic run in fifty ended in another state."}, "notes": ["A learned potential took the relaxation's first steps, and DFT finished it. No distortion of lower symmetry was looked for, except any that an order of spins or orbitals brings, so the crystal may be unstable against one.", "The hull is built from a list of measured and predicted phases of these elements, in the same method. Most of those were relaxed by a learned potential and then loosely by DFT, which in a few left the potential's cell as it was.", "The states at the Fermi level are averaged over about 0.1 eV.", "The formation energy is relative to fcc Ca, double hcp La and hcp Zn."], "values": {"formation_energy_eV_per_atom": -0.307, "energy_above_hull_meV_per_atom": 52, "cohesive_energy_eV_per_atom": 2.29, "band_gap_eV": 0.0, "states_at_fermi_level_per_eV_per_atom": 0.43, "unenhanced_sommerfeld_coefficient_mJ_per_K2_per_mol_of_atoms": 1.02, "density_g_per_cm3": 6.0, "volume_Å3_per_atom": 20.33, "magnetic_order": "none", "dimensions_of_bonding": 3, "is_polar": false, "nearest_neighbours_Å": {"Zn–Zn": 2.77, "La–Zn": 3.26, "Ca–Zn": 3.27}, "neighbours": {"Ca": "12 Zn at 3.27 Å and 4 La at 3.41 Å", "La": "12 Zn at 3.26 Å and 4 Ca at 3.41 Å", "Zn": "6 Zn (3 at 2.77 and 3 at 2.80 Å), 3 La at 3.26 Å and 3 Ca at 3.27 Å [icosahedron]"}, "lowest_mixture_of_other_formulas": [{"formula": "CaZn2", "space_group": "Imma", "share_of_atoms": 0.5, "formation_energy_eV_per_atom": -0.318, "structure_is_from": "the Materials Project"}, {"formula": "LaZn2", "space_group": "Imma", "share_of_atoms": 0.5, "formation_energy_eV_per_atom": -0.4, "structure_is_from": "the Materials Project"}], "energy_above_that_mixture_meV_per_atom": 52}, "structure": {"cell": {"a": 7.873}, "sites": [["Ca", "4a", 0, 0, 0], ["La", "4c", 0.25, 0.25, 0.25], ["Zn", "16e", 0.6244, 0.6244, 0.6244]], "relaxed_in": "r²SCAN", "before_relaxation": {"source": "a calculated one from the Alexandria database", "space_group": "F-43m", "cell": {"a": 7.947}, "sites": [["Ca", "4a", 0, 0, 0], ["La", "4c", 0.25, 0.25, 0.25], ["Zn", "16e", 0.6241, 0.6241, 0.6241]]}}, "notes_on_the_results": {"notes": ["Another structure of this formula, one from OQMD in space group Imm2, lies 52 meV per atom below the crystal. That structure has a formation energy of −0.359 eV per atom and 21.6 Å³ per atom, and is listed with 6 atoms in its primitive cell. On its own mesh of k-points, that structure's gap is zero in r²SCAN.", "No lower state came from starting with parallel or opposed spins. The first, coarse run had moments, which died in the relaxation."]}, "run_times": {"relaxation_and_ground_state": ["The learned potential PET-MAD, first guess at the structure, which DFT may not use (6 atoms): 8 s on 4 vCPUs (Intel Xeon).", "r²SCAN single point, 9 runs: from 5 s (6 atoms, 432 k-points, light settings) to 22 s (12 atoms, 216 k-points, spin-polarised, light settings) on 4 vCPUs (Intel Xeon), summing to 1.7 min.", "r²SCAN single point (12 atoms, 256 k-points, spin-polarised, light settings): 17 s on 16 vCPUs (Intel Xeon).", "r²SCAN relaxation, 2 runs (6 atoms, 7×7×7 k-mesh, spin-polarised, 4 steps): 15 to 24 s each on 4 vCPUs (Intel Xeon).", "r²SCAN single point with band energies (6 atoms, 7×7×7 k-mesh, bands at 72 k-points): 12 s on 4 vCPUs (Intel Xeon).", "Together these used 15 vCPU-minutes."]}}